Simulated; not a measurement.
{"formula": "Rb2AuBr2Cl2", "space_group": "P-1", "property": "refractive index and optical absorption", "method": {"name": "r²SCAN+rVV10 by independent particles, moved to HSE06's gap, without excitons, local fields, phonons or spin–orbit coupling", "program": "dft", "known_error": "We have no test on magnets, and in our tests on 54 other crystals with direct gaps over 1.2 eV, it missed the refractive index measured below the gap by 3% on average."}, "notes": ["The onsets share the error of HSE06's gap. We have no test on such magnets, and in our tests on 44 magnetic insulators of 3d metals HSE06 missed the measured gap by 0.7 eV on average.", "The remaining notes are on the crystal's structure and ground state.", "Without a U, the gap in r²SCAN+rVV10 of a compound with moments on an open d shell can be several times too narrow.", "r²SCAN+rVV10 can choose the wrong magnetic order, or give one to a crystal that really has none."], "caution": "Some of these results are doubtful; see the notes after them.", "values": {"refractive_index_at_long_wavelengths": 1.97, "electronic_permittivity": 3.88, "refractive_index_at_589_nm": 1.62, "refractive_index_at_589_nm_by_polarisation": {"at 43° from b": 1.39, "at 39° from c": 1.67, "at 41° from a": 1.78}, "birefringence_at_long_wavelengths": 0.597, "birefringence_at_589_nm": 0.383, "abbe_number": null, "onset_of_direct_absorption_at_1_per_μm_eV": 1.6, "onset_above_band_gap_eV": 0.04, "onset_of_direct_absorption_at_10_per_μm_eV": 1.6, "direct_absorption_at_589_nm_per_μm": 0, "efficiency_of_an_ideal_solar_cell_0.5_μm_thick_by_direct_absorption_percent": 9.5}, "structure": {"cell": {"a": 5.495, "b": 6.665, "c": 7.034, "alpha": 115.13, "beta": 98.27, "gamma": 91.19}, "sites": [["Rb", "2i", 0.2493, 0.6513, 0.3665], ["Au", "1a", 0, 0, 0], ["Br", "2i", 0.2939, 0.6857, 0.8999], ["Cl", "2i", 0.1953, 0.1446, 0.3699]], "relaxed_in": "r²SCAN+rVV10", "starting_structure": "a calculated one from the Alexandria database"}, "ground_state": {"method": "r²SCAN+rVV10", "program": "dft", "energy_above_hull_meV_per_atom": 59, "magnetic_order": "antiferromagnetic"}, "notes_on_the_results": {"notes": ["Every transition is moved up by 0.85 eV, which makes the least direct gap 1.60 eV, as in HSE06. The band gap in HSE06 is 1.56 eV, and without phonons nothing is absorbed between the two.", "The transition across r²SCAN+rVV10's least direct gap is weak: its Kane energy 2|p|²/m is 0.38 eV, as a mean over polarisations. No transition at that point up to 3.0 eV higher has a mean Kane energy of 1 eV. But absorption is strong just above that gap, so the transition across the least direct gap doesn't describe the edge.", "Some polarisation reaches 1 per μm at 1.60 eV, but from 1.90 to 3.02 eV none does, and only at 5.30 eV do they all. The first polarisation lies at 46° from b and the last at 45° from b, 83° apart. In between, the strongest absorption falls back to 0.00 per μm, at 1.98 eV.", "Up to 9 eV, the mean ε₂, smoothed by 0.1 eV, has peaks of 1.8 at 3.6 eV, 2.8 at 5.1 eV and 4.3 at 8.2 eV.", "The mean index rises by 0.5630 from 656 to 486 nm, for an Abbe number of 1.1, which doesn't count, since the crystal absorbs at or near those wavelengths.", "Sunlight (AM1.5G) offers 26.9 mA/cm² above the band gap of 1.56 eV, of which a film 500 nm thick on a mirror, with no reflection at its front, absorbs 8.4. With only the radiative loss of a perfect absorber with that gap, a film's efficiency would be 9.5%. That is as uncertain as the absorption near the edge.", "The shift exceeds the gap that it corrects, so the strength of the absorption near the edge is uncertain. Where that absorption is strong, the index is uncertain too, even at long wavelengths. In a magnet one shift for all transitions is crude, and those within an ion's own shell, which colour many such crystals, are missing. If p, d or f levels of Au form a band edge, spin–orbit coupling mixes them, which can brighten a weak or forbidden transition, though not one that parity forbids, and can shrink the spread between polarisations.", "A weaker band lies below the main absorption, and the onset at 1 per μm may be either's."]}, "run_times": {"this_property": ["HSE06 single point with band energies (14 atoms, 18 k-points, bands at 12 k-points, spin-polarised): 71 s on 16 vCPUs (Intel Xeon).", "r²SCAN+rVV10 single point with independent-particle optics (14 atoms, 90 k-points, 45-point k-mesh for the optics, 145 bands, k·p interpolation between the k-points, spin-polarised): 49 s on 16 vCPUs (Intel Xeon).", "r²SCAN+rVV10 single point with independent-particle optics (14 atoms, 90 k-points, 1 k-point for the optics, 24 empty bands, spin-polarised): 53 s on 16 vCPUs (Intel Xeon).", "Together these used 46 vCPU-minutes."]}}